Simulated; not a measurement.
{"material": "amorphous Zr₂Al₂O₇", "defect": "Si in place of Al", "method": "These results are calculated by density functional theory, in the hybrid HSE06 unless a key names another functional. The film is modelled by 6 periodic cells, with no surface, which were chosen from 8 for a low energy and a wide gap. First the learned potential PET-MAD-S 1.6 quenched them from the melt at about 60 K/ps, with springs to keep hot anions from pairing. r²SCAN then aged each by keeping whichever of over 100 local disturbances lowered it, and r²SCAN+rVV10 relaxed it to zero stress. Plain r²SCAN then relaxed its atoms once more. Each site is a random Al atom of a cell. The film only relaxes about the defect, and isn't melted or annealed with it, so an impurity that was there during growth may be bonded otherwise. Our plane-wave PAW DFT code relaxed each charge at fixed volume and spin, first in r²SCAN (500 eV) from distorted starts and from the neighbouring charges' structures, and then in HSE06 (450 eV) from the best of those, at Γ. Spin–orbit coupling and zero-point motion are left out. Charged cells have Kumagai and Oba's correction, and vertical levels that of Gake et al., both in our own code, with the film's dielectric constants from perturbation theory in r²SCAN, at Γ in one to three of its cells.", "known_error": "In our tests, mostly on vacancies, H and main-group guests in oxides and nitrides, a site's thermodynamic level in HSE06 moved by 0.05 eV in VASP at the same structures (root mean square), by 0.2 in a cell four times as large, and by 0.2 with 60% more starts, which moved a mean of six sites by 0.1. Most hardly moved, and a few by 1 eV or more. Those starts moved HSE06's vertical levels by 0.4 eV, and formation energies in both HSE06 and r²SCAN by 0.2, apart from two sites in Si₃N₄. Where we compared them, HSE06's gaps of such cells lay from about 1.5 eV under measured ones (SiO₂ and AlN) to about 1 over (Nb₂O₅), so whether a level near an edge is in a real film's gap isn't settled.", "check_against_measurements": "In HSE06, eleven vertical levels in amorphous oxides were 0.9 eV from measured absorption, photoemission and detrapping energies (root mean square), which misses our bar of 0.6, though an absorption also has the attraction that these leave out. The error in a change was 1.2 eV, against 2.1 for predicting none. HSE06's thermodynamic levels in two silicate glasses failed against redox potentials in melts: under 80% of pairs were in order, and changes were worse than predicting none. A melt compensates each charge and these cells don't, and the errors follow the defect's charge, by about 1 eV for each unit.", "definitions": "A level is the Fermi level at which two relaxed charges are equal in energy, whatever barrier lies between them. A vertical level keeps the atoms of its first charge, and has no attraction between electron and hole. Each method's edges are its own highest filled and lowest empty levels of the same cell with nothing added. They can be tail states, and they and the film's own traps can lie on the miscoordinated atoms that a fast quench leaves. U is the level at which a charge gains an electron less that at which it loses one. It is given only at sites where every carrier is on or beside the defect, and the spin on the Si changes in both steps with no bond between anions made or broken, so its mean needn't be the difference of the mean levels. A carrier counts as spread if under about half of it lies in a sphere of 15 atoms' volume. So small a cell can't hold a shallow, hydrogen-like state. A state with no unpaired electron is spin-restricted. Each method has its own state of each charge, which is the lowest that it found, except that one with a spread carrier has to be 0.7 eV lower to count, and one with a carrier trapped elsewhere 0.5 eV. Charges that weren't tried can be lower, as the film itself can trap further carriers. A bond is any contact within 0.45 Å of the covalent radii's sum that no third atom bridges at over 80°. Formation energies have the Fermi level at the method's own valence edge, and exchange atoms with Si and fcc Al. They leave out what the glass itself gained, where undoing the defect shows a gain. If the Si held all the change, its formal valence would be the charge plus 3. An atom's spin or share is that in its Voronoi cell.", "charges_tried": ["+1", "0", "−1"], "site": "1 of 6", "place_angstrom": [0.92, 8.93, 2.6], "bonds_of_the_Al_that_was_there_in_r2scan": "O at 1.72, O at 1.74, O at 1.76, O at 1.85, O at 2.09 Å", "the_host_cells_atoms_by_number_of_bonds_in_r2scan": {"Al": {"4": 6, "5": 12, "6": 2}, "O": {"3": 49, "4": 20, "5": 1}, "Zr": {"5": 1, "6": 5, "7": 11, "8": 3}}, "structure_before_relaxing_made_from_the_r2scan_host": {"lattice_angstrom": [[10.687, 0.014, -0.02], [0.013, 10.925, -0.003], [-0.019, -0.003, 10.468]], "positions_angstrom": {"Al1": [6.76, 8.61, 7.38], "Al2": [6.93, 5.65, 7.02], "Al3": [1.57, 10.05, 5.78], "Al4": [-0.47, 3.11, 3.59], "Al5": [4.49, 10.68, 9.73], "Al6": [6.2, 10.56, 2.06], "Al7": [4.22, 9.47, 6.69], "Al8": [9.28, 9.75, 7.52], "Al9": [1.66, 5.19, 5.63], "Al10": [7.29, 9.53, 4.71], "Al11": [7.59, 9.87, 10.31], "Al12": [4.49, 6.7, 8.56], "Al13": [7.41, 6.09, 4.16], "Al14": [9.52, 4.32, 1.08], "Al15": [3.92, 2.64, 0.07], "Al16": [1.07, 5.98, 2.55], "Al17": [9.47, 0.79, 5.26], "Al18": [6.32, 3.26, 4.87], "Al19": [4.49, 6.58, 5.16], "O20": [3.4, 10.61, 5.44], "O21": [5.0, 8.1, 7.64], "O22": [8.96, 2.8, 2.08], "O23": [4.42, 8.3, 1.84], "O24": [9.03, 2.48, 4.87], "O25": [7.28, 6.44, 2.33], "O26": [1.85, 5.67, 0.85], "O27": [8.64, 0.37, 6.73], "O28": [8.76, 5.89, 5.44], "O29": [1.59, 9.46, 4.12], "O30": [7.3, 7.07, 8.02], "O31": [1.84, 4.18, 7.26], "O32": [-0.1, 4.56, 2.58], "O33": [3.35, 9.39, 9.82], "O34": [4.6, 3.74, 5.22], "O35": [5.9, 10.43, 0.28], "O36": [7.5, 9.87, 8.48], "O37": [0.56, 0.66, 5.73], "O38": [7.86, 1.96, 8.69], "O39": [0.34, 3.85, 5.24], "O40": [8.67, 10.65, 4.12], "O41": [4.57, 6.05, 3.49], "O42": [3.37, 0.95, -0.08], "O43": [6.15, 1.55, 5.48], "O44": [7.76, 4.23, 10.83], "O45": [3.23, 2.04, 6.56], "O46": [9.56, 6.17, 0.76], "O47": [4.72, 6.81, 10.28], "O48": [3.39, 5.73, 6.22], "O49": [5.83, 9.82, 3.61], "O50": [10.38, 10.58, 8.75], "O51": [10.85, 1.46, 3.15], "O52": [6.22, 6.38, 5.51], "O53": [2.86, 2.98, 1.46], "O54": [1.32, 1.43, 8.67], "O55": [3.83, 11.28, 2.9], "O56": [-0.14, 3.57, 10.28], "O57": [8.04, 7.96, 3.96], "O58": [2.02, 7.59, 2.29], "O59": [8.65, 0.41, 0.11], "O60": [5.28, 2.63, 3.27], "O61": [5.44, 5.22, 8.05], "O62": [10.5, 7.3, 3.24], "O63": [6.11, 9.84, 6.15], "O64": [4.06, 8.25, 5.14], "O65": [10.73, 9.19, 6.3], "O66": [0.7, 6.62, 6.08], "O67": [2.1, 5.26, 3.86], "O68": [5.67, 2.58, 10.62], "O69": [5.45, 2.52, 7.94], "O70": [8.13, 8.13, -0.07], "O71": [1.08, 8.46, 9.91], "O72": [8.28, 4.87, 8.16], "O73": [7.13, 3.94, 6.31], "O74": [0.46, 0.96, 0.63], "O75": [10.11, 9.51, 1.95], "O76": [4.85, 10.79, 8.02], "O77": [7.09, 1.13, 2.26], "O78": [2.7, 6.63, 8.82], "O79": [5.02, 4.55, 1.55], "O80": [10.09, 2.78, 7.62], "O81": [0.17, 5.92, 8.7], "O82": [8.25, 8.75, 6.21], "O83": [7.69, 9.65, 1.75], "O84": [3.33, 3.76, 9.31], "O85": [1.99, 10.05, 1.59], "O86": [2.6, 2.41, 3.89], "O87": [2.4, 9.23, 7.21], "O88": [7.17, 4.32, 3.7], "O89": [9.74, 8.08, 8.17], "Zr90": [3.94, 3.85, 7.23], "Zr91": [2.01, 1.23, 2.18], "Zr92": [6.78, 3.53, 9.09], "Zr93": [1.47, 4.69, 9.6], "Zr94": [6.59, 0.8, 7.35], "Zr95": [9.14, 0.49, 2.08], "Zr96": [9.2, 3.98, 6.33], "Zr97": [3.71, 4.08, 3.12], "Zr98": [3.67, 9.29, 3.45], "Zr99": [9.92, 1.6, 9.38], "Zr100": [9.8, 7.68, 5.22], "Zr101": [2.82, 7.72, 0.36], "Zr102": [8.96, 6.59, 9.25], "Zr103": [1.26, 2.2, 6.86], "Zr104": [5.43, 6.49, 1.69], "Zr105": [4.16, 1.43, 4.74], "Zr106": [1.51, 10.52, 9.91], "Zr107": [8.81, 7.86, 1.89], "Zr108": [6.8, 3.1, 1.9], "Zr109": [1.06, 7.73, 7.9], "Si110": [0.92, 8.93, 2.6]}}, "gap_in_hse06_ev": 5.54, "gap_in_r2scan_ev": 4.32, "levels": [{"charges": "+1/0", "above_valence_edge_in_hse06_ev": 4.78, "below_conduction_edge_in_hse06_ev": 0.76, "above_valence_edge_in_r2scan_ev": 3.82, "notes_on_hse06": ["Here a carrier lies mainly on the film's atoms beyond the defect's first neighbours at charge 0, in a trap that the film has anyway or that the defect made."]}, {"charges": "0/−1", "above_valence_edge_in_hse06_ev": 4.9, "below_conduction_edge_in_hse06_ev": 0.64, "above_valence_edge_in_r2scan_ev": 4.09, "notes_on_hse06": ["Here a carrier lies mainly on the film's atoms beyond the defect's first neighbours at charge 0, in a trap that the film has anyway or that the defect made."]}], "vertical_levels": [{"from_charge": "−1", "to_charge": "0", "above_valence_edge_in_hse06_ev": 1.76, "below_conduction_edge_in_hse06_ev": 3.78}], "states_in_hse06": [{"charge": "+1", "unpaired_electrons": 0, "lowest_of_the_charges_tried_at_fermi_levels": "below 4.78 eV", "formation_energy_in_r2scan_ev": -2.04, "correction_included_in_hse06_ev": 0.13, "bonds_of_the_added_Si": "O at 1.59, O at 1.61, O at 1.62, O at 1.63 Å", "unpaired_electrons_tried_in_either_method": [0], "starts": {"HSE06": 1, "r²SCAN": 7}, "largest_force_ev_per_angstrom": 0.031, "relaxed_positions_of_atoms_that_moved_over_0.15_angstrom": {"Al16": [0.91, 5.94, 2.52], "O23": [4.06, 8.12, 1.98], "O28": [8.64, 5.88, 5.59], "O32": [-0.04, 4.41, 2.49], "O58": [1.44, 7.65, 2.02], "O62": [10.24, 6.95, 3.38], "O70": [8.29, 8.14, -0.04], "O75": [10.19, 9.49, 2.23], "Zr98": [3.83, 9.37, 3.54], "Si110": [1.04, 9.13, 2.51]}}, {"charge": "0", "unpaired_electrons": 1, "carriers": "some trapped elsewhere in the film", "lowest_of_the_charges_tried_at_fermi_levels": "above 4.78 eV and below 4.90 eV", "formation_energy_in_r2scan_ev": 1.78, "bonds_of_the_added_Si": "O at 1.59, O at 1.61, O at 1.62, O at 1.63 Å", "atoms_with_most_spin": [{"atom": "Zr91", "spin": 0.44, "from_the_added_atom_angstrom": 3.3, "bonds": "O at 2.10, O at 2.13, O at 2.16, O at 2.17, O at 2.23, O at 2.46, O at 2.66 Å"}, {"atom": "Zr98", "spin": 0.14, "from_the_added_atom_angstrom": 2.9, "bonds": "O at 2.06, O at 2.07, O at 2.08, O at 2.14, O at 2.24, O at 2.36, O at 2.37 Å"}], "other_minima": [{"uncorrected_energy_over_this_in_hse06_ev": 0.39, "unpaired_electrons": 1}], "unpaired_electrons_tried_in_either_method": [1], "starts": {"HSE06": 2, "r²SCAN": 16}, "largest_force_ev_per_angstrom": 0.019, "relaxed_positions_of_atoms_that_moved_over_0.15_angstrom": {"Al16": [0.91, 5.93, 2.52], "O23": [4.0, 8.08, 1.98], "O28": [8.66, 5.9, 5.61], "O29": [1.51, 9.15, 4.14], "O32": [-0.04, 4.41, 2.48], "O49": [5.89, 9.58, 3.55], "O55": [4.33, 11.3, 2.71], "O58": [1.39, 7.63, 1.98], "O62": [10.24, 6.94, 3.38], "O74": [0.64, 0.79, 0.5], "O75": [10.21, 9.5, 2.24], "O85": [2.13, 10.02, 1.86], "Zr98": [3.76, 9.46, 3.49], "Zr106": [1.62, 10.6, 9.63], "Si110": [1.02, 9.08, 2.6]}}, {"charge": "−1", "unpaired_electrons": 0, "carriers": "on or beside the defect", "lowest_of_the_charges_tried_at_fermi_levels": "above 4.90 eV", "formation_energy_in_r2scan_ev": 5.87, "correction_included_in_hse06_ev": 0.06, "bonds_of_the_added_Si": "O at 1.63, O at 1.69, O at 1.69, Zr at 2.79 Å", "other_minima": [{"uncorrected_energy_over_this_in_hse06_ev": 0.19, "unpaired_electrons": 2, "carriers": "some trapped elsewhere in the film"}, {"uncorrected_energy_over_this_in_hse06_ev": 0.31, "unpaired_electrons": 0}], "unpaired_electrons_tried_in_either_method": [0, 2], "starts": {"HSE06": 3, "r²SCAN": 21}, "largest_force_ev_per_angstrom": 0.02, "relaxed_positions_of_atoms_that_moved_over_0.15_angstrom": {"Al2": [7.09, 5.69, 7.08], "Al3": [1.54, 9.95, 5.59], "Al6": [6.22, 10.41, 2.04], "Al13": [6.89, 6.16, 3.98], "Al16": [0.89, 5.95, 2.53], "Al19": [4.56, 6.63, 5.33], "O23": [5.31, 8.83, 1.99], "O25": [7.14, 6.52, 2.17], "O26": [1.69, 5.77, 0.83], "O28": [8.76, 5.92, 5.97], "O29": [1.66, 9.24, 3.88], "O30": [7.28, 7.1, 8.17], "O32": [-0.04, 4.42, 2.49], "O35": [6.03, 10.51, 0.18], "O41": [4.99, 6.09, 3.7], "O47": [4.57, 6.95, 10.31], "O49": [5.83, 10.29, 3.82], "O52": [6.28, 6.45, 5.7], "O55": [3.69, 11.26, 2.84], "O57": [7.85, 7.92, 4.0], "O58": [3.33, 7.54, 2.25], "O62": [10.24, 6.95, 3.37], "O65": [10.69, 9.16, 6.11], "O70": [8.38, 8.23, -0.04], "O71": [0.98, 8.55, 9.73], "O72": [8.27, 4.85, 8.32], "O74": [0.58, 0.96, 0.51], "O75": [10.17, 9.49, 2.26], "O79": [4.94, 4.69, 1.65], "O85": [1.94, 9.95, 1.46], "O89": [9.75, 8.05, 8.02], "Zr98": [3.88, 9.27, 3.41], "Zr100": [9.64, 7.56, 5.28], "Zr101": [2.52, 7.73, 0.34], "Zr104": [5.19, 6.77, 1.7], "Zr106": [1.56, 10.56, 9.76], "Si110": [1.0, 8.88, 2.37]}}]}